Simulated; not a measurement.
{"formula": "BiPt3O8", "space_group": "P6_3mc", "property": "electric field gradients and quadrupole couplings", "method": {"name": "r²SCAN", "program": "dft", "known_error": "In our tests on 74 crystals, 83 quadrupole couplings of various elements lay typically 10% from the measured ones, and within 25% four times in five, though small ones can be far off."}, "notes": ["The gradients are for atoms at rest. Vzz is the tensor's principal value of largest size. A coupling is the size of eQVzz/h, for the isotope's tabulated quadrupole moment Q (Stone, IAEA, INDC(NDS)-0833, 2021, and for Bi arXiv:2503.19488). A site's number counts its element's sites in the structure's order. The gradients are calculated with harder PAW data than usual, which can change the gradients at elements other than Bi by about a tenth.", "Spin–orbit coupling is left out, which can move the gradients at and beside Bi and Pt. In our tests it moved some heavy elements' by next to nothing, and Bi's in Bi₂Se₃ by over half."], "caution": "Some of these results are doubtful; see the notes after them.", "values": {"sites": {"Bi": {"Vzz_1e21_V_per_m2": -16.6, "asymmetry": 0.0, "Vzz_axis": "along c", "isotope": "209Bi", "quadrupole_coupling_size_MHz": 170, "highest_NQR_line_MHz": 28.3}, "Pt": {"Vzz_1e21_V_per_m2": null}, "O1": {"Vzz_1e21_V_per_m2": -9.1, "asymmetry": 0.0, "isotope": "17O", "quadrupole_coupling_size_MHz": 5.63, "highest_NQR_line_MHz": 1.69}, "O2": {"Vzz_1e21_V_per_m2": -8.33, "asymmetry": 0.0, "isotope": "17O", "quadrupole_coupling_size_MHz": 5.16, "highest_NQR_line_MHz": 1.55}, "O3": {"Vzz_1e21_V_per_m2": -13.4, "asymmetry": 0.1, "isotope": "17O", "quadrupole_coupling_size_MHz": 8.3, "highest_NQR_line_MHz": 2.48}, "O4": {"Vzz_1e21_V_per_m2": -9.38, "asymmetry": 0.67, "isotope": "17O", "quadrupole_coupling_size_MHz": 5.81, "highest_NQR_line_MHz": 1.62}}}, "structure": {"cell": {"a": 6.219, "c": 9.694}, "sites": [["Bi", "2b", "1/3", "2/3", 0], ["Pt", "6c", 0.1674, 0.8326, 0.2912], ["O", "2a", 0, 0, 0.1935], ["O", "2b", "1/3", "2/3", 0.3906], ["O", "6c", 0.1463, 0.8537, 0.9027], ["O", "6c", 0.4818, 0.5182, 0.1821]], "relaxed_in": "r²SCAN", "starting_structure": "a calculated one from the Alexandria database"}, "ground_state": {"method": "r²SCAN", "program": "dft", "energy_above_hull_meV_per_atom": 83, "magnetic_order": "none"}, "notes_on_the_results": {"notes": ["In 10²¹ V/m², Vzz comes out as +14.5 (asymmetry 0.75) at Pt. That isn't given as a value, since it's what is left of large parts that cancel, on which our codes have disagreed.", "By Löwdin's projections, Bi's p orbital along the axis of Vzz holds 0.57 electrons, and the two across it 0.49 each on average. These counts move charge from anions to cations, so they compare only between sites with like neighbours, and to about 0.03 electron. In our tests an imbalance of under 0.2 electron followed the gradient poorly.", "At O1, O2, O3 and O4, a coarser mesh of k-points may change the gradient by up to a quarter, or by 0.04 × 10²¹ V/m² where it is small.", "The remaining notes are on the crystal's structure and ground state.", "The ground state's bands, in r²SCAN, touch or overlap only slightly, and that functional can close a real gap."]}, "run_times": {"this_property": ["r²SCAN single point with electric field gradients, 2 runs (24 atoms, 800 eV cutoff): 23 s (320 k-points) and 52 s (700 k-points) on 16 vCPUs (AMD EPYC).", "r²SCAN single point (24 atoms, 320 k-points): 15 s on 16 vCPUs (AMD EPYC).", "Together these used 24 vCPU-minutes."]}}